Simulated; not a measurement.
{"formula": "K2Te", "space_group": "Fm-3m", "property": "the band gap in LAK, TASK, mTASK or HLE17, semilocal stand-ins for a hybrid", "method": {"name": "a meta-GGA made for gaps, starting from the crystal as relaxed in r²SCAN+rVV10", "program": "VASP 6.6.1", "settings": {"functional": "TASK"}, "run_in": "TASK", "in_general": "Each meta-GGA is self-consistent on the ground state's structure and magnetic order, without spin–orbit coupling. In our tests against measured gaps, mean errors for s–p semiconductors and wide-gap insulators were: TASK +0.1 and −0.5 eV, mTASK +0.4 and +0.5, LAK −0.2 and −2.4, HLE17 −0.3 and −1.7, and r²SCAN −0.6 and −2.5. All were low for oxides with empty d shells, and TASK averaged −0.7 in oxides and fluorides. VASP gives the levels, and our own scripts find the band edges. Any check in GPAW calls Libxc through a wrapper of our own for LAK and HLE17, and makes some of its PAW files afresh.", "caveats": ["Where Na or a heavier alkali is a main cation, and any other metal is Bi or of groups 1 and 2, TASK can make a gap far too wide."]}, "notes": ["Where Na or a heavier alkali is a main cation, and any other metal is Bi or of groups 1 and 2, TASK can make a gap far too wide. TASK gives CsK₂Sb 2.9 eV, for a measured 1.2 (as quoted by Aryal et al., 2025). In our 19 such crystals to which r²SCAN gives under 3.5 eV, TASK lay 1.1 eV over HSE06 on average, though HSE06 may itself be too low."], "structure": {"cell": {"a": 8.12}, "sites": [["K", "8c", 0.25, 0.25, 0.25], ["Te", "4a", 0, 0, 0]], "relaxed_in": "r²SCAN+rVV10", "starting_structure": "a measured one from the Crystallography Open Database"}, "values": {"band_gap_in_TASK_in_eV": 4.75, "excess_of_the_least_direct_gap_over_the_band_gap_in_TASK_in_eV": 0.06}, "notes_on_the_results": {"notes": ["Band gap in TASK, by VASP, on the structure that r²SCAN+rVV10 gave: 4.75 eV, indirect, from a point near k = (0.62, 0.62, 0.05) to Γ. The least direct gap is 4.82 eV, at Γ. Here k is in the reciprocal axes of the conventional cell.", "Band gap in r²SCAN+rVV10 itself, by our DFT code in the ground state: 2.54 eV, indirect, from L to Γ."]}, "run_times": {"this_calculation": ["VASP, TASK ground state and band-edge search (3 atoms, 4×4×4 k-mesh): 49 s on 16 vCPUs (AMD EPYC)."]}}